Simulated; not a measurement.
{"formula": "PrCu2Si2", "space_group": "I4/mmm", "property": "shifts of the vibrations at Γ with pressure", "method": {"name": "harmonic modes at Γ, from force constants by perturbation theory in r²SCAN, in cells with 2% less and more volume, with the shape and atoms relaxed", "program": "Our DFT code, with our own scripts for the modes and their slopes", "known_error": "In our only test on a metal, Sb, the slope was nearly twice the measured one, while in 14 insulators without moments, half of 62 measured slopes, all under 10 cm⁻¹ per GPa, were met within 0.4."}, "notes": ["A Grüneisen parameter is −d ln ν/d ln V, and a slope is that times the frequency over the bulk modulus, both at zero pressure and 0 K.", "In our tests, two codes' Grüneisen parameters differed by up to 0.15 for lines above 170 cm⁻¹, and mostly by up to 0.4 for those from 90 to 150, and none under 90 was compared. For a line near 90 cm⁻¹ that pressure softens fast, they were −5.9 and −4.4.", "In our tests on 20 non-magnetic metals in r²SCAN, 1.5 times the k-points along each axis changed the highest line's Grüneisen parameter by 3% or less in 18, and by 10 and 14% in the other two.", "The k-points can move a metal's low modes far: in our tests a denser mesh raised one by half in one metal, and made a large imaginary one real in another.", "Our tests of these vibrations against measurement had no crystal with a partly filled 4f shell in the core.", "The remaining notes are on the crystal's structure and ground state.", "Pr is calculated as trivalent, with its 4f electrons held in the core, so their moment and levels are left out. Its PAW file is pslibrary's, regenerated with an added f projector that was set by agreement with VASP."], "caution": "Some of these results are doubtful; see the notes after them.", "values": {"highest_mode_slope_cm-1_per_GPa": 6.4, "highest_mode_gruneisen_parameter": 1.97, "least_gruneisen_parameter_of_modes_from_50_cm-1": 1.61, "modes": [{"frequency_cm-1": 103, "symmetry": "Eg", "allowed_in": "Raman", "gruneisen_parameter": 2.1, "slope_cm-1_per_GPa": 1.8, "kinetic_energy_and_motion": "Cu 86%"}, {"frequency_cm-1": 144, "symmetry": "Eu", "allowed_in": "infrared", "gruneisen_parameter": 2.0, "slope_cm-1_per_GPa": 2.4, "kinetic_energy_and_motion": "Pr 52%, Cu 46%"}, {"frequency_cm-1": 146, "symmetry": "A2u", "allowed_in": "infrared", "gruneisen_parameter": 2.1, "slope_cm-1_per_GPa": 2.6, "kinetic_energy_and_motion": "Pr 57%, Cu 29%"}, {"frequency_cm-1": 155, "symmetry": "B1g", "allowed_in": "Raman", "gruneisen_parameter": 2.0, "slope_cm-1_per_GPa": 2.7, "kinetic_energy_and_motion": "Cu 100%"}, {"frequency_cm-1": 264, "symmetry": "A2u", "allowed_in": "infrared", "gruneisen_parameter": 1.72, "slope_cm-1_per_GPa": 3.9, "kinetic_energy_and_motion": "Si 68%, Cu 32%; stretches Cu–Si"}, {"frequency_cm-1": 289, "symmetry": "Eu", "allowed_in": "infrared", "gruneisen_parameter": 1.97, "slope_cm-1_per_GPa": 4.8, "kinetic_energy_and_motion": "Si 81%; stretches Cu–Si"}, {"frequency_cm-1": 316, "symmetry": "Eg", "allowed_in": "Raman", "gruneisen_parameter": 1.61, "slope_cm-1_per_GPa": 4.3, "kinetic_energy_and_motion": "Si 86%; stretches Cu–Si"}, {"frequency_cm-1": 381, "symmetry": "A1g", "allowed_in": "Raman", "gruneisen_parameter": 1.97, "slope_cm-1_per_GPa": 6.4, "kinetic_energy_and_motion": "Si 100%; stretches Si–Si and Cu–Si"}], "bulk_modulus_GPa": 117, "percent_change_of_axes_for_1_percent_of_volume": {"a": 0.34, "c": 0.32}}, "structure": {"cell": {"a": 4.094, "c": 9.901}, "sites": [["Pr", "2a", 0, 0, 0], ["Cu", "4d", 0, 0.5, 0.25], ["Si", "4e", 0, 0, 0.3777]], "relaxed_in": "r²SCAN", "starting_structure": "a calculated one from the Materials Project"}, "ground_state": {"method": "r²SCAN", "program": "our DFT code", "energy_above_hull_meV_per_atom": 0, "magnetic_order_without_4f_moments": "none"}, "notes_on_the_results": {"notes": ["If it's really a metal, free electrons largely hide the infrared lines.", "A separate calculation of its harmonic spectrum, by frozen waves, found no imaginary mode at its own wavevectors."]}, "run_times": {"this_property": ["Our DFT code, r²SCAN relaxation in a fixed cell, 7 runs (5 atoms, 1,125 k-points): from 15 s (2 steps) to 27 s (3 steps) on 4 vCPUs (Intel Xeon), summing to 2.4 min.", "Our DFT code, r²SCAN DFPT Γ-point phonons with their ground state, 3 runs (5 atoms, 1,125 k-points): 2.1 to 3.6 min each on 16 vCPUs (Intel Xeon), summing to 8.5 min.", "Together these used 2.4 vCPU-hours."]}}